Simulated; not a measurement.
{"formula": "BaPbBr2F2", "space_group": "P4mm", "property": "relaxed structure and formation energy", "method": {"name": "r²SCAN", "program": "dft", "known_error": "On oxides and halides in our tests, it missed measured formation enthalpies by 0.07 eV per atom and volumes by 1% on average. Its competing phases and elements may have used any of our builds. Put on one zero, their energies agreed within 0.13 meV per atom in nine of ten, but about one magnetic run in fifty ended in another state."}, "notes": ["A learned potential took the relaxation's first steps, and DFT finished it. No distortion of lower symmetry was looked for, except any that an order of spins or orbitals brings, so the crystal may be unstable against one.", "The values with spin–orbit coupling rest on a further run, with no atom moved. All the others leave it out. In our tests on four compounds of Pb, formation energies lay 0.12 eV per atom below measured enthalpies on average without the coupling, and 0.03 below with it.", "The hull is built from a list of measured and predicted phases of these elements, in the same method. Most of those were relaxed by a learned potential and then loosely by DFT, which in a few left the potential's cell as it was.", "Without spin–orbit coupling, which lowers free atoms of Tl, Pb, Bi and Po, the cohesive energy is too high.", "A label such as Br1 counts that element's sites, in the structure's order.", "The formation energy is relative to bcc Ba, fcc Pb, solid Br₂ and F₂ molecules.", "Our list of phases has no other structure of this formula, so none was compared.", "Without spin–orbit coupling, the gap in r²SCAN of a halide of Tl or Pb is typically about 10% too narrow.", "With spin–orbit coupling a gap in r²SCAN is usually too narrow, so it needn't be nearer the real one than the gap without."], "values": {"formation_energy_eV_per_atom": -2.635, "energy_above_hull_meV_per_atom": 15, "cohesive_energy_eV_per_atom": 4.18, "band_gap_eV": 3.73, "gap_is_direct": false, "least_direct_gap_eV": 3.8, "density_g_per_cm3": 6.29, "volume_Å3_per_atom": 23.87, "magnetic_order": "none", "formation_energy_with_spin_orbit_eV_per_atom": -2.574, "band_gap_with_spin_orbit_eV": 3.22, "least_direct_gap_with_spin_orbit_eV": 3.3, "dimensions_of_bonding": 3, "is_polar": true, "nearest_neighbours_Å": {"Pb–F": 2.59, "Ba–F": 2.64, "Pb–Br": 3.28, "Ba–Br": 3.34}, "neighbours": {"Ba": "4 F at 2.64 Å and 5 Br (4 at 3.34 and 1 at 3.51 Å) [1 more Br at 3.99 Å]", "Pb": "4 F at 2.59 Å and 5 Br (4 at 3.28 and 1 at 3.35 Å)", "Br1": "4 Pb at 3.28 Å and 1 Ba at 3.51 Å", "Br2": "4 Ba at 3.34 Å and 1 Pb at 3.35 Å", "F": "2 Pb at 2.59 Å and 2 Ba at 2.64 Å"}, "lowest_mixture_of_other_formulas": [{"formula": "BaBrF", "space_group": "P4/nmm", "share_of_atoms": 0.5, "formation_energy_eV_per_atom": -3.441, "structure_is_from": "the Materials Project"}, {"formula": "PbBrF", "space_group": "P4/nmm", "share_of_atoms": 0.5, "formation_energy_eV_per_atom": -1.86, "structure_is_from": "the Materials Project"}], "energy_above_that_mixture_meV_per_atom": 15}, "structure": {"cell": {"a": 4.368, "c": 7.506}, "sites": [["Ba", "1a", 0, 0, 0], ["Pb", "1b", 0.5, 0.5, 0.383], ["Br", "1a", 0, 0, 0.5318], ["Br", "1b", 0.5, 0.5, 0.83], ["F", "2c", 0.5, 0, 0.1971]], "relaxed_in": "r²SCAN", "before_relaxation": {"source": "a calculated one from the Open Quantum Materials Database", "space_group": "P4mm", "cell": {"a": 4.361, "c": 7.389}, "sites": [["Ba", "1a", 0, 0, 0], ["Pb", "1b", 0.5, 0.5, 0.392], ["Br", "1a", 0, 0, 0.5373], ["Br", "1b", 0.5, 0.5, 0.8273], ["F", "2c", 0.5, 0, 0.1994]]}}, "notes_on_the_results": {"notes": ["Through its 5 Br and 4 F, Ba shares faces with 4 Ba, edges with 8 Pb, and corners with 4 Ba. Through its 5 Br and 4 F, Pb shares faces with 4 Pb, edges with 8 Ba, and corners with 4 Pb.", "No moments survive from a start with parallel spins.", "The band gap is indirect, from a point near k = (0.17, 0, 0.5) to Z. At their nearest, the two edges' k-points lie 0.24 Å⁻¹ apart. The least direct gap lies at Z. Here k is in the reciprocal axes of the conventional cell."]}, "run_times": {"relaxation_and_ground_state": ["The learned potential PET-MAD, first guess at the structure, which DFT may not use (6 atoms): 13 s on 4 vCPUs (Intel Xeon).", "r²SCAN single point, 2 runs (6 atoms): 3 s (75 k-points) and 5 s (64 k-points, spin-polarised) on 4 vCPUs (AMD EPYC).", "r²SCAN relaxation, 2 runs (6 atoms): 6 s (294 k-points, 2 steps) and 8 s (64 k-points, 6 steps) on 4 vCPUs (AMD EPYC).", "r²SCAN single point with band energies, 2 runs (6 atoms, 64 k-points): 7 s (bands at 64 k-points) and 11 s (bands at 34 k-points) on 4 vCPUs.", "r²SCAN+SOC single point with band energies (6 atoms, 75 k-points, bands at 11 k-points): 14 s on 4 vCPUs (Intel Xeon).", "r²SCAN+SOC single point with band energies (6 atoms, 75 k-points, with a search for the band edges over many further k-points): 10 s on 16 vCPUs (Intel Xeon).", "Together these used 7.1 vCPU-minutes."]}}